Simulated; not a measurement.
{"subject": "Diffusion of Ag along the coincidence interface of Cu(111) with two sheets of 2H-MoS2", "series": ["Solutes and the host's own atoms diffusing along the coincidence interface of Cu(111) with two sheets of 2H-MoS2, in which the moving element changes", "Diffusion of Ag along interfaces of Cu (fcc), in which the liner or cap changes"], "method": "Plane-wave PAW r²SCAN+rVV10, at a cutoff of 450 eV, with no spin–orbit coupling, zero-point energy, tunnelling or entropy. The periodic cell has 186 sites and one defect, 11.0 Å from its images. Its size is fixed, as are the atoms at its second interface, 12.5 Å away through the Cu and 11.8 Å on the other side. The sheets were kept from sliding as a whole. The perfect crystal's cell has 108 sites, and meshes that are about as dense. A learned potential proposed the defect's forms and the hops between them, some of several atoms at once, from 4.5 Å into the Cu, where heights are negative, to 1.0 Å beyond the interface. The guest wasn't tried on the sites of the MoS2 or inside that, where it may lie lower. An optimiser of ours then relaxed on r²SCAN+rVV10's forces the forms that might be lowest, and the forms and saddles of the lowest routes, aiming at 0.03 eV/Å, on 4 k-points and with a Gaussian smearing of 0.25 eV. Those runs had no spin. It passed by those of the host's hops that the potential, corrected by the case's DFT results, put about 0.3 eV or more under their route's top. Hops in which atoms pass from site to site in a ring round the cell were left out. Each relaxed hop was traced from end to end, in steps that move no atom by more than about 1 Å, so a short one may have no points but its ends and its top. No frequencies were calculated. Each energy is a single point on 24 k-points, with a search for lower electronic states, extrapolated from a smearing of 0.15 eV. There the program solves a few k-points and interpolates to the rest, and the search's trials take a coarser mesh. The other methods are such single points on r²SCAN+rVV10's deciding structures, on 24 k-points, scaled to their own volume of Cu: rev-vdW-DF2 (360 eV, lengths × 1.0138) and RPBE+D4 (360 eV, lengths × 0.998). Lengths, charges and moments are r²SCAN+rVV10's. A route is a chain of hops that carries Ag on without end, at least partly along the named direction, and its migration barrier is its highest point over that defect's lowest form. A guest and its vacancy or extra atom travel together, within about half the cell's width, so routes on which they part are left out. Each activation energy counts from the lowest state in its own cell, so where the interface binds the mover it can have a higher one than the crystal and still carry more. An activation energy adds the cost of forming that defect from the lowest state of Ag in the same cell, with the host's atoms taken from or given to the perfect crystal.", "known_errors": "In random cases without a gap, a second search, twice as hard and on another potential, changed the easiest direction's value by 0.03 eV on average (2% of the mean value), and by over 0.1 eV in 4 of 32, and the other direction's by 0.02 eV on average (1% of the mean value), and by over 0.1 eV in 3 of 32. In tests, mostly of metals' grain boundaries, a new search in a cell of about twice the area changed the easiest direction's value by 0.15 eV on average (8% of the mean value), and by over 0.1 eV in 7 of 12, and the other direction's by 0.13 eV on average (6% of the mean value), and by over 0.1 eV in 3 of 11. One ordered boundary or interface at 0 K isn't a real one, which is more disordered and has many routes.", "lab_check": "This sort missed its lab check, of activation energies along wires' interfaces. Differences between liners or caps were off by 0.39 eV, or 128% of their measured size. Real liners and caps are often amorphous, and ours are crystals.", "clean_interface": {"method": "r²SCAN+rVV10", "surface_cells_of_wire_and_partner": [19, 12], "angle_between_their_shortest_lattice_vectors_deg": 6.6, "wire_strain_percent": 0, "partner_principal_strains_percent": [-0.2, -0.2], "wire_thickness_A": 12.5, "partner_thickness_A": 11.7, "wire_atoms_in_a_full_layer": 19, "wire_atoms_added_at_the_interface": 0, "wires_outer_layers": [{"atoms": 19, "spacing_from_the_partners_first_layer_A": 2.32}], "pairs_across_the_interface": {"Cu-Mo": {"shortest_A": 3.98}, "Cu-S": {"shortest_A": 2.3, "within_2.84_A": {"pairs_per_nm2": 17.3, "mean_A": 2.55}}}, "work_of_separation_J_m2": 1.04, "work_of_parting_one_layer_within_the_wire_J_m2": 3.53, "found_by": "learned potentials' searches over translations and the number of the wire's atoms, with the lowest forms relaxed in r²SCAN+rVV10. The orientation and termination were chosen, and the interface was kept sharp."}, "in_the_perfect_crystal": [{"defect": "Ag on a site", "searched": {"PET-MAD": {"starts": 5, "forms": 1}, "r²SCAN+rVV10": {"forms": 1}}, "forms": [{"form": "A", "Ag": {"neighbours_A": {"Cu": [2.58, 2.58, 2.58, 2.58, 2.58, 2.58, 2.58, 2.58, 2.58, 2.58, 2.58, 2.58]}, "next_atom_beyond_those_A": 3.56, "Voronoi_volume_A3": 12.1, "from_the_nearest_Cu_site_A": 0.0, "Bader_charge_e": -0.18}, "over_the_lowest_form_eV": {"r²SCAN+rVV10": 0.0}}], "lowest_form_over_the_lowest_state_of_Ag_here_eV": {"r²SCAN+rVV10": 0.0, "rev-vdW-DF2": 0.0, "RPBE+D4": 0.0}}, {"defect": "Ag in place of Cu, with one Cu vacancy", "searched": {"PET-MAD": {"starts": 20, "forms": 8, "paths": 20}, "r²SCAN+rVV10": {"forms": 2, "paths": 2, "further_tops_looked_at": 2}}, "forms": [{"form": "A", "Ag": {"neighbours_A": {"Cu": [2.53, 2.53, 2.53, 2.54, 2.57, 2.57, 2.62, 2.62, 2.62, 2.63, 2.67]}, "next_atom_beyond_those_A": 3.41, "Voronoi_volume_A3": 13.3, "from_the_nearest_Cu_site_A": 0.15, "Bader_charge_e": -0.15}, "emptiest_Cu_site_before_it_was_emptied": {"neighbours_A": {"Cu": [2.52, 2.52, 2.52, 2.52, 2.52, 2.52, 2.52, 2.52, 2.52, 2.52, 2.52, 2.52]}, "next_atom_beyond_those_A": 3.56, "Voronoi_volume_A3": 11.3}, "nearest_atom_to_that_site_now_A": 2.37, "Ag_to_that_A": 2.37, "over_the_lowest_form_eV": {"r²SCAN+rVV10": 0.0}}, {"form": "B", "Ag": {"neighbours_A": {"Cu": [2.57, 2.58, 2.58, 2.58, 2.58, 2.58, 2.58, 2.58, 2.59, 2.59, 2.59, 2.59]}, "next_atom_beyond_those_A": 3.54, "Voronoi_volume_A3": 12.2, "from_the_nearest_Cu_site_A": 0.02, "Bader_charge_e": -0.17}, "emptiest_Cu_site_before_it_was_emptied": {"neighbours_A": {"Cu": [2.52, 2.52, 2.52, 2.52, 2.52, 2.52, 2.52, 2.52, 2.52, 2.52, 2.52, 2.52]}, "next_atom_beyond_those_A": 3.56, "Voronoi_volume_A3": 11.3}, "nearest_atom_to_that_site_now_A": 2.44, "Ag_to_that_A": 4.34, "over_the_lowest_form_eV": {"r²SCAN+rVV10": 0.15}}], "lowest_form_over_the_lowest_state_of_Ag_here_eV": {"r²SCAN+rVV10": 1.1, "rev-vdW-DF2": 0.99, "RPBE+D4": 1.54}, "main_hops": [{"hop": 1, "between_forms": ["A", "A"], "atoms_that_move_A": [["Ag", 2.22]], "Ag_at_the_top": {"neighbours_A": {"Cu": [2.43, 2.43, 2.43, 2.43, 2.75, 2.75, 2.75, 2.76]}, "next_atom_beyond_those_A": 3.28, "Voronoi_volume_A3": 15.1, "Bader_charge_e": -0.05}, "top_over_its_two_ends_eV": {"r²SCAN+rVV10": [0.65, 0.65]}, "top_over_the_lowest_form_eV": {"r²SCAN+rVV10": 0.65}}, {"hop": 2, "between_forms": ["A", "B"], "atoms_that_move_A": [["Cu", 2.42]], "Cu_at_the_top": {"neighbours_A": {"Cu": [2.33, 2.33, 2.33, 2.33]}, "next_atom_beyond_those_A": 2.7, "Voronoi_volume_A3": 14.2, "Bader_charge_e": 0.08}, "top_over_its_two_ends_eV": {"r²SCAN+rVV10": [0.82, 0.67]}, "top_over_the_lowest_form_eV": {"r²SCAN+rVV10": 0.82}}], "lowest_route_in_any_direction": {"hops_in_a_repeat": 7, "repeat_A": 2.52, "highest_hop": 2, "migration_barrier_eV": {"r²SCAN+rVV10": 0.82, "rev-vdW-DF2": 0.72, "RPBE+D4": 0.82}}}, {"defect": "Ag as an interstitial, or on a site beside an interstitial Cu atom", "not_calculated": "The learned potential put this defect's forms, and any routes that it found, over 1 eV above another's."}], "at_the_interface": [{"defect": "Ag on a site", "searched": {"PET-MAD": {"starts": 30, "forms": 14}, "r²SCAN+rVV10": {"forms": 8}}, "forms": [{"form": "A", "Ag": {"height_A": -1.08, "neighbours_A": {"Cu": [2.55, 2.56, 2.59, 2.59, 2.6, 2.6, 2.6, 2.61, 2.62], "S": [2.75, 2.91, 3.16]}, "next_atom_beyond_those_A": 3.61, "Voronoi_volume_A3": 13.6, "from_the_nearest_Cu_site_A": 0.14, "Bader_charge_e": -0.05}, "over_the_lowest_form_eV": {"r²SCAN+rVV10": 0.0}}, {"form": "B", "Ag": {"height_A": -1.09, "neighbours_A": {"Cu": [2.53, 2.54, 2.57, 2.6, 2.6, 2.6, 2.61, 2.62, 2.63], "S": [2.75, 2.88]}, "next_atom_beyond_those_A": 3.41, "Voronoi_volume_A3": 13.7, "from_the_nearest_Cu_site_A": 0.14, "Bader_charge_e": -0.05}, "over_the_lowest_form_eV": {"r²SCAN+rVV10": 0.02}}], "lowest_form_over_the_lowest_state_of_Ag_here_eV": {"r²SCAN+rVV10": 0.0, "rev-vdW-DF2": 0.0, "RPBE+D4": 0.0}}, {"defect": "Ag in place of Cu, with one Cu vacancy", "searched": {"PET-MAD": {"starts": 292, "forms": 275, "paths": 294}, "r²SCAN+rVV10": {"forms": 29, "paths": 24, "further_tops_looked_at": 1}}, "forms": [{"form": "A", "Ag": {"height_A": -1.1, "neighbours_A": {"Cu": [2.5, 2.56, 2.56, 2.58, 2.58, 2.66, 2.67, 2.69], "S": [2.66, 2.91]}, "next_atom_beyond_those_A": 3.43, "Voronoi_volume_A3": 15.1, "from_the_nearest_Cu_site_A": 0.2, "Bader_charge_e": -0.01}, "emptiest_Cu_site_before_it_was_emptied": {"height_A": -1.28, "neighbours_A": {"Cu": [2.46, 2.46, 2.46, 2.48, 2.48, 2.48, 2.5, 2.5, 2.5]}, "next_atom_beyond_those_A": 3.04, "Voronoi_volume_A3": 12.6}, "nearest_atom_to_that_site_now_A": 2.35, "Ag_to_that_A": 2.35, "over_the_lowest_form_eV": {"r²SCAN+rVV10": 0.0}}, {"form": "B", "Ag": {"height_A": -1.11, "neighbours_A": {"Cu": [2.51, 2.56, 2.56, 2.6, 2.62, 2.62, 2.66, 2.69], "S": [2.52]}, "next_atom_beyond_those_A": 3.22, "Voronoi_volume_A3": 15.1, "from_the_nearest_Cu_site_A": 0.11, "Bader_charge_e": -0.03}, "emptiest_Cu_site_before_it_was_emptied": {"height_A": -1.28, "neighbours_A": {"Cu": [2.46, 2.46, 2.46, 2.48, 2.48, 2.48, 2.5, 2.5, 2.5]}, "next_atom_beyond_those_A": 3.04, "Voronoi_volume_A3": 12.6}, "nearest_atom_to_that_site_now_A": 2.39, "Ag_to_that_A": 2.39, "over_the_lowest_form_eV": {"r²SCAN+rVV10": 0.04}}, {"form": "C", "Ag": {"height_A": -1.11, "neighbours_A": {"S": [2.49], "Cu": [2.52, 2.55, 2.56, 2.57, 2.66, 2.67, 2.68, 2.71]}, "next_atom_beyond_those_A": 3.34, "Voronoi_volume_A3": 15.2, "from_the_nearest_Cu_site_A": 0.18, "Bader_charge_e": -0.02}, "emptiest_Cu_site_before_it_was_emptied": {"height_A": -1.23, "neighbours_A": {"Cu": [2.44, 2.46, 2.46, 2.48, 2.49, 2.5, 2.53, 2.53, 2.54], "S": [2.81, 2.95]}, "next_atom_beyond_those_A": 3.48, "Voronoi_volume_A3": 12.6}, "nearest_atom_to_that_site_now_A": 2.28, "Ag_to_that_A": 2.28, "over_the_lowest_form_eV": {"r²SCAN+rVV10": 0.06}}, {"form": "D", "Ag": {"height_A": -1.1, "neighbours_A": {"Cu": [2.53, 2.55, 2.57, 2.58, 2.6, 2.6, 2.62, 2.69], "S": [2.54]}, "next_atom_beyond_those_A": 3.19, "Voronoi_volume_A3": 14.9, "from_the_nearest_Cu_site_A": 0.1, "Bader_charge_e": -0.03}, "emptiest_Cu_site_before_it_was_emptied": {"height_A": -1.23, "neighbours_A": {"Cu": [2.44, 2.46, 2.46, 2.48, 2.49, 2.5, 2.53, 2.53, 2.54], "S": [2.81, 2.95]}, "next_atom_beyond_those_A": 3.48, "Voronoi_volume_A3": 12.6}, "nearest_atom_to_that_site_now_A": 2.39, "Ag_to_that_A": 2.46, "over_the_lowest_form_eV": {"r²SCAN+rVV10": 0.14}}, {"form": "E", "Ag": {"height_A": -1.08, "neighbours_A": {"Cu": [2.53, 2.54, 2.56, 2.62, 2.66, 2.67, 2.67, 2.68], "S": [2.58]}, "next_atom_beyond_those_A": 3.09, "Voronoi_volume_A3": 15.1, "from_the_nearest_Cu_site_A": 0.32, "Bader_charge_e": -0.01}, "emptiest_Cu_site_before_it_was_emptied": {"height_A": -1.15, "neighbours_A": {"Cu": [2.45, 2.48, 2.5, 2.51, 2.52, 2.52, 2.54, 2.54, 2.57], "S": [2.49]}, "next_atom_beyond_those_A": 3.21, "Voronoi_volume_A3": 12.5}, "nearest_atom_to_that_site_now_A": 2.16, "Ag_to_that_A": 2.16, "over_the_lowest_form_eV": {"r²SCAN+rVV10": 0.17}}, {"form": "F", "Ag": {"height_A": -1.1, "neighbours_A": {"Cu": [2.51, 2.55, 2.57, 2.58, 2.6, 2.61, 2.62, 2.68], "S": [2.65]}, "next_atom_beyond_those_A": 2.99, "Voronoi_volume_A3": 14.9, "from_the_nearest_Cu_site_A": 0.24, "Bader_charge_e": -0.02}, "emptiest_Cu_site_before_it_was_emptied": {"height_A": -1.15, "neighbours_A": {"Cu": [2.45, 2.48, 2.5, 2.51, 2.52, 2.52, 2.54, 2.54, 2.57], "S": [2.49]}, "next_atom_beyond_those_A": 3.21, "Voronoi_volume_A3": 12.5}, "nearest_atom_to_that_site_now_A": 2.3, "Ag_to_that_A": 2.4, "over_the_lowest_form_eV": {"r²SCAN+rVV10": 0.26}}, {"form": "G", "Ag": {"height_A": -1.09, "neighbours_A": {"Cu": [2.55, 2.57, 2.57, 2.58, 2.59, 2.6, 2.62, 2.63, 2.64], "S": [2.67]}, "next_atom_beyond_those_A": 3.0, "Voronoi_volume_A3": 13.6, "from_the_nearest_Cu_site_A": 0.18, "Bader_charge_e": -0.05}, "emptiest_Cu_site_before_it_was_emptied": {"height_A": -1.15, "neighbours_A": {"Cu": [2.44, 2.48, 2.49, 2.52, 2.53, 2.53, 2.53, 2.54, 2.55], "S": [2.5]}, "next_atom_beyond_those_A": 3.26, "Voronoi_volume_A3": 12.5}, "nearest_atom_to_that_site_now_A": 2.1, "Ag_to_that_A": 4.16, "over_the_lowest_form_eV": {"r²SCAN+rVV10": 0.31}}], "lowest_form_over_the_lowest_state_of_Ag_here_eV": {"r²SCAN+rVV10": 0.26, "rev-vdW-DF2": 0.33, "RPBE+D4": 0.58}, "main_hops": [{"hop": 1, "between_forms": ["D", "F"], "atoms_that_move_A": [["Ag", 2.32]], "Ag_at_the_top": {"height_A": -1.04, "neighbours_A": {"Cu": [2.4, 2.44, 2.46, 2.82, 2.82], "S": [2.72, 2.73]}, "next_atom_beyond_those_A": 3.2, "Voronoi_volume_A3": 16.8, "Bader_charge_e": 0.09}, "top_over_its_two_ends_eV": {"r²SCAN+rVV10": [0.68, 0.55]}, "top_over_the_lowest_form_eV": {"r²SCAN+rVV10": 0.81}}, {"hop": 2, "between_forms": ["one that isn't listed", "one that isn't listed"], "atoms_that_move_A": [["Cu", 2.37]], "Cu_at_the_top": {"height_A": -1.07, "neighbours_A": {"S": [2.26], "Cu": [2.32, 2.32], "Ag": [2.42]}, "next_atom_beyond_those_A": 2.82, "Voronoi_volume_A3": 16.1, "Bader_charge_e": 0.19}, "top_over_the_lowest_form_eV": {"r²SCAN+rVV10": 0.87}}, {"hop": 3, "between_forms": ["E", "G"], "atoms_that_move_A": [["Cu", 2.53]], "Cu_at_the_top": {"height_A": -1.16, "neighbours_A": {"Cu": [2.29, 2.32, 2.38]}, "next_atom_beyond_those_A": 2.67, "Voronoi_volume_A3": 15.9, "Bader_charge_e": 0.15}, "top_over_its_two_ends_eV": {"r²SCAN+rVV10": [0.74, 0.6]}, "top_over_the_lowest_form_eV": {"r²SCAN+rVV10": 0.91}}], "lowest_route_along_[-101]": {"hops_in_a_repeat": 41, "repeat_A": {"[-101]": 1.26, "[1-21]": 10.9}, "highest_hop": 3, "migration_barrier_eV": {"r²SCAN+rVV10": 0.91, "rev-vdW-DF2": 0.77, "RPBE+D4": 0.95}}, "lowest_route_along_[1-21]": {"hops_in_a_repeat": 41, "repeat_A": {"[-101]": 1.26, "[1-21]": 10.9}, "highest_hop": 3, "migration_barrier_eV": {"r²SCAN+rVV10": 0.91, "rev-vdW-DF2": 0.77, "RPBE+D4": 0.95}}}, {"defect": "Ag as an interstitial, or on a site beside an interstitial Cu atom", "not_calculated": "The learned potential put this defect's forms, and any routes that it found, over 1 eV above another's."}], "result": {"in the perfect crystal": {"carried_in_r²SCAN+rVV10_by": "Ag in place of Cu, with one Cu vacancy", "activation_energy_eV": {"r²SCAN+rVV10": 1.92, "rev-vdW-DF2": 1.71, "RPBE+D4": 2.35}}, "along [-101]": {"carried_in_r²SCAN+rVV10_by": "Ag in place of Cu, with one Cu vacancy", "activation_energy_eV": {"r²SCAN+rVV10": 1.17, "rev-vdW-DF2": 1.1, "RPBE+D4": 1.53}}, "along [1-21]": {"carried_in_r²SCAN+rVV10_by": "Ag in place of Cu, with one Cu vacancy", "activation_energy_eV": {"r²SCAN+rVV10": 1.17, "rev-vdW-DF2": 1.1, "RPBE+D4": 1.53}}, "segregation_energy_eV_negative_if_bound": {"r²SCAN+rVV10": -0.24, "rev-vdW-DF2": -0.22, "RPBE+D4": -0.3}, "easiest_top_over_the_lowest_state_in_the_perfect_crystal_eV": {"r²SCAN+rVV10": 0.93, "rev-vdW-DF2": 0.88, "RPBE+D4": 1.23}, "easiest_direction_less_the_perfect_crystal_eV": {"r²SCAN+rVV10": -0.75, "rev-vdW-DF2": -0.61, "RPBE+D4": -0.82}, "agreement": "The methods agree on the sign. In r²SCAN+rVV10, rev-vdW-DF2 and RPBE+D4 the activation energy is lower along the interface. They span 0.21 eV, or 26% of the largest.", "with_the_segregation_energy_counted": {"about": "That difference plus the segregation energy is the change in the activation energy of the flux of Ag, while it's dilute and in equilibrium with the perfect crystal. A strongly bound one soon fills its sites, and then gains less.", "easiest_direction_less_the_perfect_crystal_eV": {"r²SCAN+rVV10": -0.99, "rev-vdW-DF2": -0.83, "RPBE+D4": -1.13}, "agreement": "The methods agree on the sign. In r²SCAN+rVV10, rev-vdW-DF2 and RPBE+D4 that flux has a lower activation energy along the interface. They span 0.30 eV, or 27% of the largest."}, "log10_rates": {"about": "The common logarithm of (kT/h) exp(−E/kT), per second, with that activation energy as E. The prefactor is assumed, and entropies and correlation are left out, so it may be off by a few powers of ten.", "at_100_C": {"easiest direction": {"r²SCAN+rVV10": -2.9, "rev-vdW-DF2": -2.0, "RPBE+D4": -7.8, "spread": 5.8}, "perfect crystal": {"r²SCAN+rVV10": -13.0, "rev-vdW-DF2": -10.2, "RPBE+D4": -18.8, "spread": 8.6}}, "at_400_C": {"easiest direction": {"r²SCAN+rVV10": 4.4, "rev-vdW-DF2": 4.9, "RPBE+D4": 1.7, "spread": 3.2}, "perfect crystal": {"r²SCAN+rVV10": -1.2, "rev-vdW-DF2": 0.3, "RPBE+D4": -4.4, "spread": 4.7}}}}, "structures": {"of": "Ag in place of Cu, with one Cu vacancy, at the interface, relaxed in r²SCAN+rVV10", "cell_A": [[-10.0695, 4.3602, 0.0], [1.2587, -10.9005, 0.0], [0.0, 0.0, 24.2559]], "interface_at_z_A": 12.13, "symbols": "S S S S S S S S S S S S Cu Cu Cu Cu Cu Cu Cu Cu Cu Cu Cu Cu Cu Cu Cu Cu Cu Cu Cu S S S S S S S S S S S S Mo Mo Mo Mo Mo Mo Mo Mo Mo Mo Mo Mo S S S S S S S S S S S S S S S S S S S S S S S S Mo Mo Mo Mo Mo Mo Mo Mo Mo Mo Mo Mo Cu Cu Cu Cu Cu Cu Cu Cu Cu Cu Cu Cu Cu Cu Cu Cu Cu Cu Cu Cu Cu Cu Cu Cu Cu Cu Cu Cu Cu Cu Cu Cu Cu Cu Cu Cu Cu Cu Cu Cu Cu Cu Cu Cu Cu Cu Cu Cu Cu Cu Cu Cu Cu Cu Cu Cu Cu Cu Cu Cu Cu Cu Cu Cu Cu Cu Cu Cu Cu Cu Cu Cu Cu Cu Cu Cu Cu Cu Cu Cu Cu Cu Cu Cu Cu Cu Cu Cu Cu Cu Cu Cu Cu Ag", "lowest_form_A": [[8.03, 0.02, 22.65], [7.43, 5.4, 22.65], [6.18, 2.54, 22.6], [4.92, -0.33, 22.66], [6.81, -2.91, 22.71], [4.33, 5.06, 22.66], [3.08, 2.19, 22.65], [2.4, 7.62, 22.72], [1.15, 4.72, 22.71], [-0.12, 1.81, 22.71], [1.77, -0.74, 22.71], [-0.78, 7.24, 22.66], [6.22, -1.84, 0.75], [4.94, 0.29, 0.67], [3.61, 2.48, 0.67], [9.93, -3.97, 0.81], [8.74, -1.82, 0.81], [7.51, 0.34, 0.67], [6.18, 2.54, 0.63], [4.85, 4.73, 0.67], [3.63, 6.9, 0.78], [2.38, 0.31, 0.76], [1.13, 2.5, 0.81], [-0.06, 4.72, 0.76], [8.74, 2.59, 0.67], [7.41, 4.79, 0.67], [6.15, 6.94, 0.76], [2.37, 4.69, 0.75], [1.16, 6.92, 0.78], [-0.12, 9.12, 0.75], [2.41, 9.05, 0.78], [8.26, -1.8, 13.24], [7.63, 3.6, 13.33], [6.38, 0.76, 13.33], [5.13, -2.15, 13.22], [5.78, 6.14, 13.27], [4.54, 3.27, 13.33], [3.27, 0.41, 13.29], [2.64, 5.8, 13.21], [1.38, 2.92, 13.24], [0.1, -0.03, 13.24], [0.7, 8.32, 13.26], [-0.58, 5.45, 13.28], [8.06, -0.01, 14.87], [7.45, 5.44, 14.87], [6.18, 2.54, 14.92], [4.92, -0.36, 14.87], [6.81, -2.91, 14.82], [4.3, 5.09, 14.86], [3.03, 2.2, 14.88], [2.41, 7.63, 14.8], [1.14, 4.73, 14.82], [-0.11, 1.82, 14.82], [1.78, -0.72, 14.84], [-0.75, 7.26, 14.87], [8.28, -1.84, 16.39], [7.67, 3.64, 16.45], [6.39, 0.7, 16.45], [5.13, -2.2, 16.38], [5.76, 6.19, 16.41], [4.48, 3.29, 16.45], [3.23, 0.36, 16.42], [2.6, 5.83, 16.38], [1.33, 2.92, 16.4], [0.11, 0.02, 16.4], [0.75, 8.36, 16.39], [-0.52, 5.44, 16.42], [8.08, -0.02, 19.52], [7.44, 5.46, 19.52], [6.18, 2.54, 19.47], [4.9, -0.39, 19.52], [6.8, -2.9, 19.55], [4.28, 5.11, 19.52], [3.01, 2.17, 19.52], [2.4, 7.62, 19.56], [1.16, 4.71, 19.55], [-0.12, 1.81, 19.56], [1.76, -0.74, 19.55], [-0.72, 7.25, 19.52], [8.27, -1.82, 21.11], [7.65, 3.62, 21.04], [6.38, 0.72, 21.04], [5.12, -2.18, 21.11], [5.76, 6.17, 21.09], [4.51, 3.27, 21.04], [3.24, 0.36, 21.09], [2.62, 5.81, 21.11], [1.36, 2.9, 21.11], [0.1, -0.01, 21.11], [0.72, 8.34, 21.11], [-0.53, 5.44, 21.09], [7.44, -2.54, 2.81], [6.2, -0.36, 2.74], [4.93, 1.8, 2.69], [1.13, -0.36, 2.81], [-0.12, 1.81, 2.85], [8.7, -0.36, 2.79], [7.44, 1.82, 2.69], [6.16, 3.99, 2.7], [4.91, 6.16, 2.77], [3.68, -0.37, 2.77], [2.41, 1.79, 2.79], [1.14, 3.98, 2.81], [-0.12, 6.18, 2.76], [8.67, 4.0, 2.73], [7.42, 6.17, 2.78], [3.66, 3.96, 2.74], [2.4, 6.16, 2.79], [1.13, 8.36, 2.79], [3.67, 8.36, 2.79], [4.93, -1.08, 4.82], [3.68, 1.09, 4.82], [2.41, 3.26, 4.83], [8.69, -3.29, 4.85], [7.43, -1.09, 4.83], [6.18, 1.1, 4.79], [4.93, 3.26, 4.79], [3.66, 5.43, 4.82], [2.4, 7.62, 4.82], [1.15, 1.08, 4.85], [-0.12, 3.26, 4.85], [8.68, 1.09, 4.81], [7.42, 3.26, 4.79], [6.17, 5.42, 4.82], [4.92, 7.62, 4.83], [1.14, 5.44, 4.82], [-0.13, 7.62, 4.8], [8.68, 5.43, 4.82], [1.15, 9.81, 4.82], [6.17, -1.82, 6.88], [4.93, 0.37, 6.88], [3.68, 2.54, 6.9], [9.95, -4.02, 6.88], [8.68, -1.83, 6.89], [7.42, 0.37, 6.89], [6.18, 2.54, 6.9], [4.92, 4.7, 6.89], [3.66, 6.89, 6.87], [2.42, 0.36, 6.88], [1.15, 2.53, 6.89], [-0.13, 4.71, 6.87], [8.68, 2.53, 6.88], [7.43, 4.7, 6.88], [6.16, 6.88, 6.88], [2.41, 4.71, 6.88], [1.14, 6.88, 6.84], [-0.13, 9.07, 6.86], [2.4, 9.08, 6.86], [7.4, -2.56, 8.91], [6.19, -0.37, 8.96], [4.94, 1.81, 8.99], [1.16, -0.39, 8.89], [-0.12, 1.8, 8.9], [8.69, -0.37, 8.92], [7.44, 1.82, 8.99], [6.16, 3.99, 8.99], [4.88, 6.16, 8.94], [3.7, -0.38, 8.91], [2.42, 1.8, 8.93], [1.15, 4.0, 8.9], [-0.12, 6.17, 8.91], [8.69, 3.99, 8.94], [7.41, 6.15, 8.92], [3.65, 3.99, 8.97], [2.39, 6.19, 8.92], [1.14, 8.3, 8.86], [3.62, 8.33, 8.94], [8.68, -3.27, 10.9], [7.52, -1.13, 10.98], [6.23, 1.06, 11.05], [1.12, 1.07, 10.9], [-0.09, 3.25, 10.9], [8.75, 1.08, 11.0], [7.42, 3.31, 11.05], [6.1, 5.49, 11.01], [5.06, -1.15, 10.98], [3.69, 1.05, 11.0], [2.36, 3.23, 10.98], [1.15, 5.47, 10.91], [-0.14, 7.59, 10.93], [8.65, 5.49, 10.96], [4.87, 3.26, 11.05], [3.56, 5.48, 10.99], [4.88, 7.61, 10.93], [1.25, 9.66, 11.02]], "top_of_the_easiest_route_A": [[8.03, 0.02, 22.65], [7.43, 5.4, 22.65], [6.18, 2.54, 22.6], [4.92, -0.33, 22.66], [6.81, -2.91, 22.71], [4.33, 5.06, 22.66], [3.08, 2.19, 22.65], [2.4, 7.62, 22.72], [1.15, 4.72, 22.71], [-0.12, 1.81, 22.71], [1.77, -0.74, 22.71], [-0.78, 7.24, 22.66], [6.22, -1.84, 0.75], [4.94, 0.29, 0.67], [3.61, 2.48, 0.67], [9.93, -3.97, 0.81], [8.74, -1.82, 0.81], [7.51, 0.34, 0.67], [6.18, 2.54, 0.63], [4.85, 4.73, 0.67], [3.63, 6.9, 0.78], [2.38, 0.31, 0.76], [1.13, 2.5, 0.81], [-0.06, 4.72, 0.76], [8.74, 2.59, 0.67], [7.41, 4.79, 0.67], [6.15, 6.94, 0.76], [2.37, 4.69, 0.75], [1.16, 6.92, 0.78], [-0.12, 9.12, 0.75], [2.41, 9.05, 0.78], [8.29, -1.82, 13.33], [7.63, 3.62, 13.34], [6.38, 0.74, 13.28], [5.18, -2.19, 13.22], [5.78, 6.13, 13.32], [4.53, 3.27, 13.34], [3.27, 0.38, 13.25], [2.64, 5.78, 13.27], [1.38, 2.91, 13.26], [0.1, -0.04, 13.28], [0.7, 8.33, 13.25], [-0.57, 5.45, 13.27], [8.06, -0.0, 14.88], [7.45, 5.44, 14.9], [6.18, 2.53, 14.91], [4.93, -0.37, 14.84], [6.82, -2.92, 14.87], [4.3, 5.08, 14.9], [3.04, 2.18, 14.87], [2.42, 7.62, 14.82], [1.14, 4.72, 14.85], [-0.09, 1.8, 14.87], [1.79, -0.74, 14.84], [-0.75, 7.26, 14.87], [8.29, -1.83, 16.43], [7.67, 3.62, 16.46], [6.38, 0.69, 16.44], [5.12, -2.19, 16.4], [5.77, 6.18, 16.45], [4.49, 3.26, 16.46], [3.25, 0.35, 16.4], [2.6, 5.83, 16.41], [1.36, 2.91, 16.42], [0.13, -0.01, 16.42], [0.75, 8.35, 16.4], [-0.53, 5.44, 16.42], [8.08, -0.02, 19.52], [7.44, 5.47, 19.52], [6.18, 2.54, 19.47], [4.9, -0.39, 19.52], [6.8, -2.9, 19.55], [4.28, 5.11, 19.52], [3.01, 2.17, 19.52], [2.4, 7.63, 19.56], [1.16, 4.72, 19.55], [-0.12, 1.81, 19.56], [1.76, -0.74, 19.55], [-0.72, 7.25, 19.52], [8.27, -1.82, 21.11], [7.65, 3.62, 21.04], [6.38, 0.73, 21.04], [5.12, -2.18, 21.11], [5.76, 6.17, 21.09], [4.51, 3.27, 21.04], [3.24, 0.36, 21.09], [2.62, 5.81, 21.11], [1.36, 2.9, 21.11], [0.09, -0.01, 21.11], [0.72, 8.35, 21.11], [-0.54, 5.44, 21.09], [7.43, -2.52, 2.81], [6.19, -0.33, 2.73], [4.91, 1.83, 2.69], [1.12, -0.33, 2.81], [-0.13, 1.84, 2.86], [8.69, -0.33, 2.78], [7.43, 1.85, 2.69], [6.15, 4.02, 2.7], [4.9, 6.18, 2.77], [3.66, -0.34, 2.76], [2.39, 1.82, 2.78], [1.13, 4.01, 2.81], [-0.14, 6.21, 2.76], [8.66, 4.03, 2.74], [7.4, 6.2, 2.79], [3.64, 3.99, 2.74], [2.38, 6.18, 2.79], [1.12, 8.39, 2.79], [3.66, 8.38, 2.79], [4.9, -1.03, 4.8], [3.64, 1.15, 4.8], [2.38, 3.32, 4.83], [8.66, -3.23, 4.86], [7.41, -1.03, 4.82], [6.15, 1.15, 4.78], [4.9, 3.31, 4.79], [3.64, 5.48, 4.82], [2.37, 7.68, 4.82], [1.12, 1.14, 4.86], [-0.15, 3.33, 4.86], [8.66, 1.15, 4.81], [7.4, 3.32, 4.79], [6.14, 5.48, 4.82], [4.89, 7.67, 4.83], [1.1, 5.5, 4.83], [-0.16, 7.68, 4.81], [8.65, 5.49, 4.83], [1.12, 9.86, 4.82], [6.12, -1.73, 6.85], [4.87, 0.46, 6.84], [3.63, 2.62, 6.88], [9.9, -3.94, 6.89], [8.63, -1.74, 6.9], [7.4, 0.46, 6.86], [6.14, 2.62, 6.9], [4.88, 4.78, 6.89], [3.62, 6.98, 6.88], [2.37, 0.43, 6.88], [1.11, 2.61, 6.89], [-0.17, 4.8, 6.89], [8.64, 2.63, 6.88], [7.38, 4.79, 6.9], [6.12, 6.96, 6.89], [2.36, 4.8, 6.88], [1.09, 6.97, 6.86], [-0.17, 9.15, 6.86], [2.37, 9.16, 6.86], [7.29, -2.42, 8.9], [6.12, -0.2, 8.85], [4.87, 1.91, 8.98], [1.09, -0.28, 8.9], [-0.18, 1.92, 8.9], [8.59, -0.27, 8.98], [7.4, 1.93, 8.97], [6.11, 4.08, 8.99], [4.84, 6.23, 8.92], [3.65, -0.28, 8.92], [2.38, 1.88, 8.93], [1.09, 4.1, 8.91], [-0.19, 6.29, 8.92], [8.63, 4.11, 8.96], [7.35, 6.27, 8.95], [3.59, 4.07, 8.96], [2.35, 6.29, 8.9], [1.09, 8.46, 8.88], [3.6, 8.5, 8.95], [6.18, 1.24, 11.01], [1.1, 9.92, 10.88], [1.09, 1.18, 10.9], [-0.13, 3.44, 10.91], [8.68, 1.23, 11.01], [7.41, 3.43, 11.05], [6.04, 5.5, 11.03], [6.16, -1.14, 10.97], [3.64, 1.08, 11.0], [2.29, 3.29, 10.98], [1.05, 5.59, 10.91], [-0.14, 7.81, 10.97], [8.63, 5.62, 10.99], [4.8, 3.32, 11.05], [3.45, 5.45, 11.0], [2.3, 7.76, 10.89], [4.66, 7.48, 10.95], [8.47, -2.99, 11.05]]}, "run_times": ["r²SCAN+rVV10 stresses of the perfect crystal, for its lattice, in the DFT code (1 atoms): 5 s on 16 vCPUs (AMD EPYC).", "search for forms and paths on the learned potential PET-MAD, 20 runs (107 to 186 atoms): 2 to 3,261 s each on 8 vCPUs (AMD EPYC, Intel Xeon).", "search for forms and paths on the learned potential PET-MAD, 2 runs (185 to 187 atoms): 3,476 to 6,102 s each on 16 vCPUs (AMD EPYC).", "force constants on the learned potential PET-MAD, from which DFT's optimiser starts, 17 runs (185 to 186 atoms): 75 to 534 s each on 8 vCPUs (AMD EPYC, Intel Xeon).", "r²SCAN+rVV10 relaxations of forms, paths and saddles in the DFT code, 19 runs (185 to 186 atoms): 11 to 213 s each on one H100.", "r²SCAN+rVV10 single point, with a search for lower electronic states, in the DFT code, 12 runs (185 to 186 atoms): 49 to 66 s each on one H100.", "rev-vdW-DF2 stresses of the perfect crystal, for its lattice, in the DFT code (1 atoms): 6 s on 16 vCPUs (AMD EPYC).", "rev-vdW-DF2 single point, with a search for lower electronic states, in the DFT code, 6 runs (185 to 186 atoms): 30 to 38 s each on one H100.", "RPBE+D4 stresses of the perfect crystal, for its lattice, in the DFT code (1 atoms): 6 s on 16 vCPUs (AMD EPYC).", "RPBE+D4 single point, with a search for lower electronic states, in the DFT code, 6 runs (185 to 186 atoms): 28 to 38 s each on one H100.", "r²SCAN+rVV10 single point, with a search for lower electronic states, in the DFT code, 2 runs (108 to 186 atoms): 34 to 58 s each on one H200.", "rev-vdW-DF2 single point, with a search for lower electronic states, in the DFT code (186 atoms): 30 s on one H200.", "RPBE+D4 single point, with a search for lower electronic states, in the DFT code (186 atoms): 29 s on one H200.", "r²SCAN+rVV10 relaxations of forms, paths and saddles in the DFT code, 5 runs (107 to 108 atoms): 163 to 467 s each on 8 vCPUs (AMD EPYC, AMD EPYC 9755).", "r²SCAN+rVV10 single point, with a search for lower electronic states, in the DFT code, 5 runs (107 to 108 atoms): 390 to 796 s each on 16 vCPUs (AMD EPYC, AMD EPYC 9755, Intel Xeon, Intel Xeon 6975P-C).", "rev-vdW-DF2 single point, with a search for lower electronic states, in the DFT code, 4 runs (107 to 108 atoms): 475 to 756 s each on 8 vCPUs (AMD EPYC, AMD EPYC 9755).", "RPBE+D4 single point, with a search for lower electronic states, in the DFT code, 4 runs (107 to 108 atoms): 601 to 635 s each on 8 vCPUs (AMD EPYC 9755, Intel Xeon)."]}